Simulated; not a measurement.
{"formula": "BaY2Si2O7F2", "space_group": "P-1", "property": "point defect", "of": {"defect": "S on F's site", "site": ["F", "2i", 0.346, 0.4817, 0.0705]}, "method": {"name": "r²SCAN supercell at one k-point, searched from several starting structures in PBEsol, corrected for its size, and set against HSE06's band edges", "program": "VASP 6.6.1, with our DFT code for the band edges and the permittivity, and pydefect 0.10.1 for the correction", "known_error": "Twenty-four acceptors' levels were 0.26 eV from measured ones on average, and mostly too deep; formation energies were 0.5 eV off for Schottky and Frenkel pairs, nearly all in halides, and a like calculation of neutral oxygen vacancies was 0.8 eV off."}, "notes": ["Only the nearest neighbours are listed, so longer bonds may be left out.", "The remaining notes are on the crystal's structure and ground state.", "The gap in r²SCAN is typically 20 to 30% too narrow, by our tests."], "caution": "Some of these results are doubtful; see the notes after them.", "values": {"stable_charges": null, "transition_levels": null, "formation_energy_with_fermi_level_at_valence_band_top_eV": null, "formation_energy_with_fermi_level_in_mid_gap_eV": null}, "structure": {"cell": {"a": 5.168, "b": 6.842, "c": 11.744, "alpha": 92.96, "beta": 102.14, "gamma": 111.48}, "sites": [["Ba", "2i", 0.094, 0.3803, 0.2497], ["Y", "2i", 0.1729, 0.2017, 0.624], ["Y", "2i", 0.3166, 0.1948, 0.9559], ["Si", "2i", 0.2722, 0.9321, 0.218], ["Si", "2i", 0.372, 0.7516, 0.5656], ["O", "2i", 0.0215, 0.2737, 0.7909], ["O", "2i", 0.1272, 0.8534, 0.5558], ["O", "2i", 0.1722, 0.0587, 0.1168], ["O", "2i", 0.2942, 0.554, 0.6399], ["O", "2i", 0.3171, 0.0689, 0.3476], ["O", "2i", 0.4253, 0.7027, 0.4395], ["O", "2i", 0.448, 0.1183, 0.7846], ["F", "2i", 0.2862, 0.8261, 0.9457], ["F", "2i", 0.346, 0.4817, 0.0705]], "relaxed_in": "r²SCAN", "starting_structure": "a measured one from the Crystallography Open Database"}, "ground_state": {"method": "r²SCAN", "program": "our DFT code", "energy_above_hull_meV_per_atom": 0, "magnetic_order": "none"}, "notes_on_the_results": {"notes": ["Charges from +3 to −1 were calculated, in a supercell of 84 atoms whose images lie 10.0 Å apart. There, at one mean-value k-point, away from Γ, VASP relaxed 17 defect structures with PBEsol, and then, with r²SCAN, the best at each charge that the defect held. A relaxation stops, often at its first step in the second functional, once it is predicted to gain under 4 meV more in the first or 8 meV in the second, and that gain is counted. One that runs out of steps may have up to 50 meV left. The size correction (after Kumagai and Oba) uses a static permittivity of 9.1 to 10.8 by axis. Of two sites it is on the one that is lowest at a charge of −1, by 0.06 eV in PBEsol. Its other charges were started only there, and on another site its levels may differ.", "The band edges are HSE06's, by our DFT code, 6.9 eV apart. Aligned by the mean electrostatic potential, HSE06's valence-band top lies 0.81 eV below r²SCAN's, and its conduction-band bottom 0.28 eV above r²SCAN's, whose gap is 5.84 eV with the supercell's settings. Unless it is said below, a deep level stays put while those edges move, so its depth changes by that edge's shift.", "The defect's levels aren't settled, since at a charge of +3 a run didn't finish or didn't settle.", "The study goes on without counting those runs of the defect, so none of the numbers below is settled. As the Fermi level rises through the gap, the defect's charge goes from +3 to +2, then +1, then 0, then −1. (+3/+2) lies 1.05 eV above the valence-band top and 5.88 eV below the conduction-band bottom. (+2/+1) lies 1.18 eV above the valence-band top and 5.75 eV below the conduction-band bottom. (+1/0) lies 1.99 eV above the valence-band top and 4.94 eV below the conduction-band bottom. (0/−1) lies 2.64 eV above the valence-band top and 4.29 eV below the conduction-band bottom. A missing state could only deepen the acceptor level.", "At a charge of −1, it has 2 Y at 2.62 Å, 4 F at 2.85 to 3.17 Å, 2 Ba at 2.96 to 3.40 Å and 2 O at 3.10 to 3.18 Å, where F had 2 Y at 2.26 to 2.35 Å, 3 F at 2.49 to 3.13 Å, 1 Ba at 2.69 Å and 1 O at 2.85 Å, and lies 0.9 Å off the site. At a charge of 0, with one unpaired electron and 75% of the atoms' spin on one S, it has 4 F at 2.64 to 3.04 Å, 2 Y at 2.75 to 2.92 Å, 4 O at 3.02 to 3.22 Å and 1 Ba at 3.04 Å, where F had 2 Y at 2.26 to 2.35 Å, 1 F at 2.49 Å, 1 Ba at 2.69 Å and 2 O at 2.82 to 2.85 Å, and lies 1.1 Å off the site. At a charge of +1, it has 2 F at 1.97 to 2.04 Å, where F had 2 Y at 2.26 to 2.35 Å, 1 F at 2.49 Å and 1 Ba at 2.69 Å (of which 1 Ba is now 3.11 Å away, 2 Y are now 2.94 to 3.42 Å away and 1 F is now 3.20 Å away), and lies 1.6 Å off the site, and 2 F atoms have moved 0.7 to 0.8 Å off their sites. At a charge of +2, with one unpaired electron and 62% of the atoms' spin on one S, it has 2 F at 1.87 to 1.91 Å, where F had 2 Y at 2.26 to 2.35 Å, 1 F at 2.49 Å and 1 Ba at 2.69 Å (of which 1 Ba is now 3.30 Å away, 2 Y are now 3.07 to 3.43 Å away and 1 F is now 3.14 Å away), and lies 1.6 Å off the site, and 2 F atoms have moved 0.7 to 0.8 Å off their sites. At a charge of +3, it has 1 O at 1.68 Å and 2 F at 1.85 to 1.93 Å, where F had 2 Y at 2.26 to 2.35 Å, 1 F at 2.49 Å and 1 Ba at 2.69 Å (of which 1 Ba is now 3.50 Å away, 2 Y are now 2.94 to 3.48 Å away and 1 F is now 3.05 Å away), and lies 1.7 Å off the site, and one F atom has moved 0.9 Å towards the defect's site.", "Formation energy, not settled: 1.68 eV with the Fermi level in mid-gap (−1.72 eV at the valence-band top and −1.78 eV at the conduction-band bottom), under the conditions of growth that favour the defect most, with chemical potentials, counted from the elements at 0 K, of −0.11 eV for S and −3.97 eV for F, in equilibrium with solid Y₂Si₂O₇ from the Materials Project and solid BaS₂ from the Materials Project. Where the energy is below zero, the defect would form until it had moved the Fermi level.", "At a charge of 0 the defect can capture an electron from the conduction-band bottom, which frees 4.29 eV. Its luminescence isn't settled, since its levels aren't, so these numbers are only for information. The atoms then move, by 3.4 amu^½ Å in mass-weighted distance, and give 1.41 eV to phonons, so the emission peaks at 2.87 eV. Of that relaxation, 0.42 eV is the correction for the cell's size, mostly for the ions' polarisation beyond it. The motion and its forces are only those within the cell. By the forces that set off that motion, the phonons' mean energy is 43 meV, and so the Huang–Rhys factor is 33. That makes the band 0.58 eV wide at half its height in the cold, and 0.70 eV at 300 K. The two states' parabolas cross 1.5 eV up, which is the classical barrier to capture without light. Any error in HSE06's gap passes into these energies.", "At a charge of +3 at least one starting structure didn't settle, or rearranged the whole cell, and is left out."]}, "run_times": {"this_property": ["Our DFT code, r²SCAN single point (28 atoms, 30 k-points): 21 s on 4 vCPUs (Intel Xeon Platinum 8488C).", "Our DFT code, HSE06 single point with band energies (28 atoms, 18 k-points, bands at 1 k-point): 2.9 min on 16 vCPUs (AMD EPYC).", "Our DFT code, r²SCAN single point with band energies (28 atoms, 72 k-points, bands at 4 k-points): 14 s on 16 vCPUs (AMD EPYC).", "Our DFT code, r²SCAN DFPT Γ-point phonons, permittivity and Born charges with their ground state (28 atoms, 30 k-points, further k-points of its own for the field's response): 90 s on 16 vCPUs (AMD EPYC).", "pydefect, finite-size charge corrections, 19 runs: 2 to 3 s each on 4 vCPUs, summing to 41 s.", "Its runs, timed or not, include those on the perfect crystal, and any on an element, but not those behind its hull of competing phases."]}}